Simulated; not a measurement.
{"formula": "SrRuO3", "space_group": "P6_3/mmc", "property": "plasma frequency and Fermi velocity", "method": {"name": "r²SCAN", "program": "The DFT code and BoltzTraP2 26.3.1", "known_error": "In our tests on 28 metals, its plasma frequencies missed the measured ones by 13% in the median and were mostly too high, most of all in the magnets Fe and FeSn, at 1.7 and 2.6 times the measured."}, "notes": ["BoltzTraP2 interpolated the bands from 112 irreducible k-points. The sums over the Fermi surface are at 300 K, without spin–orbit coupling. The plasma frequency is Drude's, unscreened. All electrons are taken to have one mean free path λ, which isn't calculated. Correlations that make electrons heavier are left out.", "These are the figures of the magnetic order that is given, and can change much with that order.", "The remaining notes are on the crystal's structure and ground state.", "Without a U, r²SCAN can turn an insulating oxide or halide with moments into a metal.", "r²SCAN can give a metal moments that are too large, or that the real one lacks, and can choose the wrong order."], "caution": "The crystal's structure or ground state is in some doubt; see the notes after the results.", "structure": {"cell": {"a": 5.584, "c": 9.354}, "sites": [["Sr", "2a", 0, 0, 0], ["Sr", "2c", "1/3", "2/3", 0.25], ["Ru", "4f", "1/3", "2/3", 0.6188], ["O", "6g", 0.5, 0, 0], ["O", "6h", 0.8295, 0.659, 0.25]], "relaxed_in": "r²SCAN", "starting_structure": "a calculated one from the Open Quantum Materials Database"}, "values": {"plasma_frequency_eV": 1.88, "rms_fermi_velocity_1e5_m_per_s": 2.51, "resistivity_times_mean_free_path_1e-16_ohm_m2": 36.8, "lowest_plasma_frequency_eV": 1.64, "highest_plasma_frequency_eV": 1.99, "resistivity_times_mean_free_path_along_best_axis_1e-16_ohm_m2": 30.5, "resistivity_times_mean_free_path_along_worst_axis_1e-16_ohm_m2": 62.6}, "measured": ["Measured on SrRuO3 (Pnma): plasma energy 3.41 eV (film, Drude-Lorentz fit to ellipsometry)."], "ground_state": {"method": "r²SCAN", "program": "dft", "energy_above_hull_meV_per_atom": 44, "magnetic_order": "antiferromagnetic"}, "notes_on_the_results": {"notes": ["The plasma frequency is 1.99 eV in the ab plane and 1.64 along c, with a root mean square of 1.88. On their own k-mesh, these sums have 0.27 states per eV and atom at the Fermi level.", "The resistivity times λ is 30.5 × 10⁻¹⁶ Ω m² in the ab plane and 62.6 along c, with a harmonic mean of 36.8.", "The remaining notes are on the crystal's structure and ground state.", "The crystal lies 44 meV per atom above another structure of this formula, one from the Materials Project in space group Pnma.", "The ground state leaves out spin–orbit coupling, which is strong on Ru, and can change or remove the moments, and with them the order and any gap."]}, "run_times": {"this_property": ["r²SCAN single point with band energies, 3 runs (20 atoms, 486 k-points, spin-polarised): from 31 s (bands at 50 k-points) to 73 s (bands at 320 k-points) on 16 vCPUs (AMD EPYC), summing to 2.3 min.", "BoltzTraP2, band interpolation and Boltzmann transport, 2 runs (20 atoms, 10 bands): 6 s (50 irreducible k-points) and 6 s (112 irreducible k-points) on 4 vCPUs (AMD EPYC).", "Together these used 38 vCPU-minutes."]}}